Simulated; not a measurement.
{"formula": "SnSe2", "space_group": "P-3m1", "property": "relaxed structure and ground state", "method": {"name": "optB88-vdW", "program": "VASP 6.6.1", "in_general": "The crystal is relaxed with density functional theory in VASP, a plane-wave PAW code, using optB88-vdW, a nonlocal van der Waals functional, with spin. DFT starts from a learned potential's guess (PET-MAD or PET-OMat) where that lies near the starting structure, and from the starting structure too where the guess goes far. A few collinear magnetic orders are tried wherever a moment survives, and the relaxation keeps the starting symmetry unless such an order lowers it. All this is at 0 K, for perfectly ordered crystals, without zero-point energy, spin–orbit coupling or a Hubbard U. VASP gives the energies, forces and stresses, and our own optimiser moves the atoms and the cell, with the stress corrected for the finite cutoff."}, "structure": {"cell": {"a": 3.891, "c": 6.136}, "sites": [["Sn", "1a", 0, 0, 0], ["Se", "2d", "1/3", "2/3", 0.2611]], "relaxed_in": "optB88-vdW", "starting_structure": "a measured one from the Crystallography Open Database", "before_relaxation": {"space_group": "P-3m1", "cell": {"a": 3.811, "c": 6.136}, "sites": [["Sn", "1a", 0, 0, 0], ["Se", "2d", "1/3", "2/3", 0.249]]}}, "values": {"volume_Å3_per_atom": 26.82, "density_g_per_cm3": 5.71, "formation_energy_eV_per_atom": -0.335, "band_gap_eV": 0.32, "least_direct_gap_eV": 0.61, "magnetic_order": "none"}, "measured": ["Measured at an unlisted temperature: a = 3.811 Å and c = 6.136 Å (Liu and Chang, Journal of Alloys and Compounds, 1992; COD 1548807). The relaxed volume is 4.2% larger. In the measured cell, the relaxed fractional coordinates put every atom within 0.08 Å of its measured place."], "notes_on_the_results": {"notes": ["Relaxed SnSe₂: space group P-3m1, 3 atoms in the primitive cell, 26.82 Å³ per atom, 5.71 g/cm³", "Neighbours: Sn has 6 Se at 2.76 Å [SnSe₆ octahedron]. Se has 3 Sn at 2.76 Å. The shortest Sn–Sn distance is 3.89 Å.", "The strongest bonds, judged by their lengths, form layers, and the shortest contact between those is Se–Se at 3.69 Å.", "Formation energy: −0.335 eV per atom, from grey Sn (space group Fd-3m) and trigonal Se (space group P3_121).", "Magnetism: no moments survive from a start with parallel spins.", "Band gap (optB88-vdW): 0.32 eV, indirect, from a point near k = (0.08, 0.08, 0) to a point near k = (0, 0.44, 0.34). The least direct gap is 0.61 eV, at Γ. Here k is in the reciprocal axes of the conventional cell."]}, "run_times": {"this_calculation": ["VASP, optB88-vdW single point (3 atoms, 75 k-points, spin-polarised, light settings): 23 s on 16 vCPUs (AMD EPYC).", "The learned potential PET-OMat, finite-difference Hessian to precondition DFT's relaxation, 3 runs (3 atoms): 8 s each on 4 vCPUs (Intel Xeon), summing to 24 s.", "VASP, optB88-vdW relaxation, 3 runs (3 atoms): from 31 s (144 k-points, 3 steps) to 47 s (288 k-points, 3 steps) on 16 vCPUs, summing to 2.0 min.", "VASP, optB88-vdW single point with band energies (3 atoms, 288 k-points, bands at 254 k-points): 45 s on 16 vCPUs (Intel Xeon).", "Together these used 52 vCPU-minutes."]}}